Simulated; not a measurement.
{"property": "binding of a point defect to a dislocation", "host": "GaSb", "host_structure": "zinc-blende", "dislocation": "90° Shockley partial", "burgers_vector": "1/6⟨112⟩, 2.50 Å long", "line": "⟨110⟩", "glide_plane": "{111}", "core": "Sb core", "form": "glide set, with the double-period reconstruction", "defect": "O in place of Sb", "series": ["Substitutes for Sb, and its vacancy, at the 90° Shockley partial (Sb core; double period) in GaSb, by defect", "O in place of Sb at the dislocations of GaSb, by dislocation"], "definition": "The defect's energy in the perfect crystal less that at its best place found at the core, each over the same cell without it, so that a positive value means attraction. The defect is defined by the atoms added and removed, and may take any shape. The main value has the Fermi level at the middle of each method's own gap, and on each side the charge that HSE06 makes stable there, among those found. The cores' own bands keep their filling.", "cell": "A periodic cell of 576 atoms, 17.3 Å long along the line, has two straight dislocations of opposite sign, joined by a ribbon of intrinsic stacking fault. Each lies 21 Å from the nearest other, and the cell was strained to cancel its mean stress, except along the line. The two cores are chemically unlike, and can carry opposite charges, which shifts each one's electrostatic potential. One dislocation takes the defect.", "method": "Plane-wave PAW DFT in our DFT code, at 0 K, with no vibrations or spin–orbit coupling. Every run has a cutoff of 330 eV (the middle of its fade, and below the program's default for many elements), with our DFT code's larger frozen core for Sb, and Gaussian smearing of 0.01 eV. r²SCAN relaxed the structures, at its own lattice. The values in HSE06 and a dielectric-dependent r²SCAN hybrid (6.4% exact exchange, which is 1/ε∞ in r²SCAN) are single points on those. Each supercell's energy follows our DFT code's search for lower electronic states, magnetic ones included. The reference is a perfect supercell of 576 atoms with the same length along the line. Forces are under 0.02 eV/Å, at the k-point (¼, ¼, ¼). Charged cells have Kumagai and Oba's correction, with r²SCAN's static permittivity (a mean of 16.8), and the two cells are aligned by the potential at the atoms farthest from the cores. A charge counts only where our own test finds its carriers bound to the defect, and not spread through the cell or along a core. A carrier that only a hybrid's own relaxation would trap is missed.", "search": "At the core the learned potential PET-MAD made 64 relaxations, from unlike sites and from random leaps. At each charge of the main search another learned potential relaxed 44 starts. DFT relaxed 21 structures: the lowest of those and some sites picked for their strain or bonding, and at other charges its own lowest and some with a bond opened. The perfect crystal was searched likewise, with 23 in DFT.", "known_errors": "This kind of calculation missed its small check against measurements. In Si, r²SCAN binds neutral O 44% and neutral B 90% more strongly than measured, and neutral Au 53% more weakly, though measurements average over sites. A weaker check of sites, mostly against images of nitride alloys, passed with 9 of 10: in eight cases in GaN, AlN and diamond (four from one experiment) r²SCAN puts the solute on the observed side of the core, as its size alone would, and in GaN it picks the dislocation that gathers more Al, but not the one that gathers more Mg. Binding energies in other hosts, and the charge levels, are unchecked. In 15 repeats, a cell with 1.8 times the atoms changed r²SCAN's binding by 0.025 eV (3%) on average, and by up to 0.08 eV (20%) for a charged dopant in GaAs. In 5, a longer line changed it by 0.016 eV (1%) on average. In 29 random cases, two searches from different seeds, one twice as wide and neither with exchanges of atoms, gave main values within 0.05 eV in 25. For a vacancy and an interstitial in SiC they differed by 0.6 and 0.7 eV (19 and 66%). In 6 cases the energy at some charge differed by over 0.1 eV, so the other charges and the levels are less sure. On 67 bindings in 14 semiconductors, r²SCAN in VASP differed by 0.024 eV (2%) on average, and at most by 0.18 eV (43%), for Cu in InP. That leaves out five in which VASP ended in another spin state, and those in which it gave no value. In 58 tests of r²SCAN, PBEsol and RPBE on small cells, these settings gave forces within 0.5% of those at 600 eV with the default cores.", "doubts": ["A charged defect's binding here includes the electrostatic potential of a charged line, which depends on the distance to the other core, and in a real crystal on its screening.", "Some of these results are doubtful; see the notes after them."], "charge": {"at_the_core": -1, "in_the_perfect_crystal": -1}, "binding_energy_eV": {"r²SCAN": 1.87, "HSE06": 1.94, "dielectric-dependent r²SCAN hybrid": 1.93}, "agreement": "All find attraction. They span 0.07 eV, or 4% of their mean size.", "by_charge": {"+1": {"r²SCAN at the core": "3 Ga at 1.96–2.00 Å, 0.0 μB, and metastable, as freeing carriers to a band gains 0.74 eV", "r²SCAN in the perfect crystal": "3 Ga at 2.01 Å, 0.0 μB"}, "0": {"r²SCAN at the core": "3 Ga at 1.95–1.98 Å, 1.0 μB, and metastable, as freeing carriers to a band gains 0.86 eV", "r²SCAN in the perfect crystal": "3 Ga at 2.00 Å, 1.0 μB"}, "−1": {"r²SCAN at the core": "3 Ga at 1.94–1.98 Å, 0.0 μB", "r²SCAN in the perfect crystal": "3 Ga at 1.96–2.00 Å, 0.0 μB", "binding_eV": {"r²SCAN": 1.87, "HSE06": 1.94}}, "−2": {"r²SCAN at the core": "3 Ga at 1.92–2.06 Å, 1.0 μB, but not stable while the clean core is neutral, so the core itself may hold these carriers", "r²SCAN in the perfect crystal": "3 Ga at 1.93–2.01 Å, 1.0 μB, and metastable, as freeing carriers to a band gains 0.47 eV"}, "−3": {"r²SCAN at the core": "3 Ga at 1.95–2.01 Å, 0.0 μB, but not stable while the clean core is neutral, so the core itself may hold these carriers", "r²SCAN in the perfect crystal": "2 Ga at 1.78–1.80 Å, 0.0 μB, and metastable, as freeing carriers to a band gains 0.41 eV"}}, "charge_levels": {"about": "Transitions between the charges that count, in eV above the perfect crystal's valence edge, so with no shallow, hydrogen-like ones. HSE06 has only the charges that r²SCAN makes stable, or nearly so, in or near its gap, at the core or in the crystal. The core's are given only within the window in which the clean core stays neutral, as judged by the clean array's bands and by opening a bond to trap two carriers. Here it's narrowed by a deeper trap, which separate runs found by relaxing a guest's charged form without the guest.", "r²SCAN": {"crystal's_gap": 0.42, "in_the_perfect_crystal": {"+1/−1": 0.17}, "window": [0.07, 0.2], "at_the_core": "none found", "binding_eV_with_the_Fermi_level_at_the_window's_ends": [1.67, 1.87]}, "HSE06": {"crystal's_gap": 0.78, "in_the_perfect_crystal": {"+1/−1": 0.39}, "window": [0.1, 0.42], "at_the_core": "none found", "binding_eV_with_the_Fermi_level_at_the_window's_ends": [1.37, 1.94]}}, "by_place": {"about": "r²SCAN's binding at each unlike place that it relaxed, with the charge +1 there and in the perfect crystal. It leaves out 5 where the defect didn't hold that charge or the other dislocation changed, which may be lower.", "columns": ["x from the core's middle (Å)", "y", "the clean site's volume (% over the crystal's)", "nearest atoms", "binding (eV)"], "rows": [[-2.0, -4.6, -5.3, "3 Ga at 1.96–2.00 Å", 0.8], [-10.4, 9.8, 0.2, "3 Ga at 2.01–2.02 Å", -0.03, "between the dislocations"]]}, "structures_in_r²SCAN": {"about": "Of the main states. Atoms are given in Å from the guest, with z along the line, and at the core y normal to {111}. The crystal's nearest neighbours are 2.66 Å apart. A Löwdin charge depends on its basis, and suits only a comparison of the two places.", "clean_core": {"period_ang": 8.67, "in_8.67_ang_of_line": {"rings_of_3_4_5_or_7_atoms": {"5": 4, "7": 8}, "atoms_without_their_four_usual_neighbours": {"Sb bonded to 3 Ga and 1 Sb": 4}}, "shortest_and_longest_bonds_ang": {"Ga–Sb": [2.6, 2.78], "Sb–Sb": [2.91, 2.91]}, "least_and_greatest_bond_angle_deg": [95, 134]}, "at_the_core": {"ang_from_the_core's_middle": 1.1, "side": "the extra half-plane's (compressed)", "clean_site's_Voronoi_volume_percent_over_the_crystal's": 5.1, "clean_site's_neighbours": {"Ga": 3, "Sb": 1}, "electron's_potential_energy_at_the_clean_site_over_the_far_atoms'_eV": -0.54, "nearest_atoms": "3 Ga at 1.94–1.98 Å", "ang_off_its_site": 0.9, "host_atoms_that_moved_over_0.3_bonds": 1, "Lowdin_charge_e": -0.68, "moment_added_to_the_cell_muB": 0.0, "charge_correction_eV": 0.03, "atoms": ["O 0.00 0.00 0.00", "Ga 0.56 0.98 -1.58", "Ga -0.10 -1.97 0.07", "Ga -0.13 0.90 1.76", "Sb 2.79 0.35 2.23", "Sb -2.96 0.28 2.07", "Sb 3.11 0.32 -2.04", "Sb -0.74 0.12 -3.69", "Sb 1.04 -3.21 -2.01", "Sb 0.94 -3.06 2.30", "Sb -2.50 -3.15 -0.02", "Sb -3.35 0.16 -2.43", "Sb 0.00 3.70 -1.95", "Sb -0.06 3.67 2.17", "Ga -4.22 1.23 -0.06", "Ga 4.21 1.27 0.16", "Ga 3.42 -2.24 2.25", "Ga 3.48 -2.32 -2.11"]}, "in_the_perfect_crystal": {"nearest_atoms": "3 Ga at 1.96–2.00 Å", "ang_off_its_site": 0.8, "host_atoms_that_moved_over_0.3_bonds": 1, "Lowdin_charge_e": -0.68, "moment_added_to_the_cell_muB": 0.0, "charge_correction_eV": 0.03, "atoms": ["O 0.00 0.00 0.00", "Ga 1.78 0.70 -0.40", "Ga -1.25 0.70 1.33", "Ga -0.76 -1.29 -1.32", "Ga -1.68 0.50 -2.90", "Sb -0.33 -0.14 3.67", "Sb 3.34 -0.14 1.58", "Sb 0.72 -3.48 1.25", "Sb 2.02 3.38 -0.63", "Sb -1.58 3.38 1.44", "Sb 3.15 -0.05 -2.69", "Sb -3.93 -0.05 1.36", "Sb 0.73 -3.35 -2.70", "Ga 2.14 0.80 3.73", "Sb -2.72 -3.35 -0.72", "Ga -0.30 -2.81 3.58", "Ga 3.24 -2.80 1.55", "Sb -1.64 3.24 -2.82", "Ga 0.86 4.39 1.51"]}}, "notes_on_the_results": {"doubts": ["In r²SCAN the clean cell would itself take up charge at that Fermi level, so the neutral line isn't the true reference there.", "Our DFT code warned of gap_may_close in HSE06 and the dielectric-dependent r²SCAN hybrid."]}, "run_times": ["r²SCAN relaxation of the host alone in the dipole's cell, with a search for lower electronic states, in our DFT code (576 atoms): 64 s on one H100.", "a search of a defect's sites and shapes, with the learned potential PET-MAD, 2 runs (576 atoms): 157 to 190 s each on 16 vCPUs (AMD EPYC).", "r²SCAN relaxation of the defect in the dipole's cell, with a search for lower electronic states, in our DFT code, 21 runs (576 atoms): 63 to 152 s each on one H100.", "relaxations with a learned potential, and not DFT, 10 runs (576 atoms): 4 to 14 s each on one shared H100.", "r²SCAN relaxation of the host after the guest has left, in the dipole's cell, with a search for lower electronic states, in our DFT code, 6 runs (576 atoms): 68 to 112 s each on one H100.", "HSE06 single point of the defect in the dipole's cell, with a search for lower electronic states, in our DFT code, 3 runs (576 atoms): 158 to 160 s each on one H100.", "HSE06 single point of the host alone in the dipole's cell, with a search for lower electronic states, in our DFT code (576 atoms): 132 s on one H100.", "r²SCAN relaxation of carriers that the clean core traps, in the dipole's cell, with a search for lower electronic states, in our DFT code, 2 runs (576 atoms): 67 to 74 s each on one H100.", "HSE06 single point of carriers that the clean core traps, in the dipole's cell, with a search for lower electronic states, in our DFT code (576 atoms): 142 s on one H100.", "dielectric-dependent r²SCAN hybrid single point of the defect in the dipole's cell, with a search for lower electronic states, in our DFT code (576 atoms): 183 s on one H100.", "dielectric-dependent r²SCAN hybrid single point of the host alone in the dipole's cell, with a search for lower electronic states, in our DFT code (576 atoms): 180 s on one H100.", "r²SCAN relaxation of the host alone in the perfect supercell, with a search for lower electronic states, in our DFT code (576 atoms): 57 s on one H100.", "r²SCAN relaxation of the defect in the perfect supercell, with a search for lower electronic states, in our DFT code, 23 runs (576 atoms): 65 to 203 s each on one H100.", "HSE06 single point of the defect in the perfect supercell, with a search for lower electronic states, in our DFT code, 3 runs (576 atoms): 151 to 164 s each on one H100.", "HSE06 single point of the host alone in the perfect supercell, with a search for lower electronic states, in our DFT code (576 atoms): 136 s on one H100.", "dielectric-dependent r²SCAN hybrid single point of the defect in the perfect supercell, with a search for lower electronic states, in our DFT code (576 atoms): 184 s on one H100.", "dielectric-dependent r²SCAN hybrid single point of the host alone in the perfect supercell, with a search for lower electronic states, in our DFT code (576 atoms): 161 s on one H100."]}